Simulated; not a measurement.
{"formula": "ZnTa2O6", "space_group": "Pbcn", "property": "point defect", "of": {"defect": "Al on Zn's site"}, "method": {"name": "HSE06 supercell at one k-point, with the atoms held where r²SCAN left them after a search in PBEsol, and corrected for its size", "program": "VASP 6.6.1, with our DFT code for the band gap and the permittivities, and pydefect 0.10.1 for the correction", "known_error": "Twenty donors' levels were 0.13 eV from measured ones on average, but the eight deeper than 0.1 eV were 0.3 off and the worst 1.2."}, "notes": ["Charges from +1 to −1 were calculated, in a supercell of 144 atoms whose images lie 10.1 Å apart. There, at one mean-value k-point, away from Γ, VASP relaxed ten defect structures with PBEsol, and then, with r²SCAN, the best at each charge that the defect held. A relaxation stops, often at its first step in the second functional, once it is predicted to gain under 4 meV more in the first or 8 meV in the second, and that gain is counted. One that runs out of steps may have up to 50 meV left. The size correction (after Kumagai and Oba) uses a static permittivity of 27 to 52 by axis.", "Only the nearest neighbours are listed, so longer bonds may be left out.", "In such a compound of Ta, HSE06's gap may be too wide as well as too narrow, and the levels' depths err with it.", "The remaining notes are on the crystal's structure and ground state.", "In a wide-gap oxide of Ti, V, Nb, Ta, Mo or W, the gap in r²SCAN is typically 0 to 15% below the measured edge of absorption, by our tests."], "caution": "Some of these results are doubtful; see the notes after them.", "structure": {"cell": {"a": 4.707, "b": 17.119, "c": 5.059}, "sites": [["Zn", "4c", 0, 0.1022, 0.25], ["Ta", "4c", 0, 0.444, 0.25], ["Ta", "4c", 0, 0.7802, 0.25], ["O", "8d", 0.2187, 0.4646, 0.5719], ["O", "8d", 0.2299, 0.1286, 0.5987], ["O", "8d", 0.239, 0.2106, 0.0738]], "relaxed_in": "r²SCAN", "starting_structure": "a measured one from the Crystallography Open Database"}, "values": {"host_band_gap_eV": 4.65, "stable_charges": [1, 0], "further_charges_may_be_stable": true, "transition_levels": [{"charges": "+1/0", "above_valence_band_eV": null, "below_conduction_band_eV": null}]}, "ground_state": {"method": "r²SCAN", "program": "our DFT code", "energy_above_hull_meV_per_atom": 0, "magnetic_order": "none"}, "notes_on_the_results": {"notes": ["VASP then ran HSE06 on three of the defect's structures and on the perfect cell, with the atoms held. Those are the states that were stable in r²SCAN or might become so, and the hybrid hasn't tested any other charge. The valence-band top is the perfect cell's highest level, moved by r²SCAN's step from its k-point to the true top, and the gap of 4.7 eV is HSE06's by our DFT code. These values leave out spin–orbit coupling, which narrows the ground state's gap by 0.09 eV.", "As the Fermi level rises through the gap, the defect's charge goes from +1 to 0. (+1/0) isn't settled: at a charge of 0, the study in r²SCAN, with self-interaction taken out, traps its electron, and the hybrid binds it less than that study does, and by under 0.6 eV if at all, on a structure from that study. It isn't known whether the defect can turn negative.", "Counting from the valence-band top, the study from r²SCAN's energies, in the same gap, has (+1/0) at 4.23 eV. That study's energy at a charge of 0 isn't plain r²SCAN's, whose self-interaction tends to spread a carrier. The trapped electron's energy is taken from its orbital, as calculated in the same structure without that carrier. Not all of that study's levels are settled.", "At a charge of +1, it has 6 O at 1.89 to 2.11 Å, where Zn had 6 O at 1.97 to 2.35 Å.", "With self-interaction taken out, the study in r²SCAN traps an electron 0.42 eV from the conduction-band bottom, at a charge of 0. Methods can differ by half an eV or more on such a carrier, even on one structure.", "At a charge of −1 the extra electrons spread widely from each of the search's usual starting structures that settled in PBEsol, whose conduction band lies too low. A DX centre isn't ruled out.", "These further numbers aren't settled. A state at a charge of 0 isn't counted, since a carrier is bound less than in r²SCAN with its self-interaction taken out. If it is counted, then by HSE06's own states, at +1 and 0, (+1/0) lies 0.24 eV below the conduction-band bottom. The energy of so spread an electron depends on the cell. At its one k-point, the perfect crystal's lowest empty level lies 0.04 eV above the conduction-band bottom, and the electron gains up to 0.08 eV by exchange with itself.", "No starting structure put a second electron into the first one's distortion, so a state with two may lie lower than any here, which would deepen its level or add one."]}, "run_times": {"this_property": ["Our DFT code, r²SCAN single point (36 atoms, 24 k-points): 17 s on 4 vCPUs (AMD EPYC).", "Our DFT code, HSE06 single point with band energies (36 atoms, 18 k-points, bands at 5 k-points): 3.6 min on 16 vCPUs (AMD EPYC).", "Our DFT code, r²SCAN single point with band energies (36 atoms, 50 k-points, bands at 4 k-points): 11 s on 16 vCPUs (AMD EPYC).", "Our DFT code, r²SCAN DFPT Γ-point phonons, permittivity and Born charges with their ground state (36 atoms, 24 k-points, further k-points of its own for the field's response): 2.3 min on 16 vCPUs (AMD EPYC).", "pydefect, finite-size charge corrections, 19 runs: 3 to 13 s each on 4 vCPUs (AMD EPYC), summing to 86 s.", "Its runs, timed or not, include those on the perfect crystal, and the semilocal search for the defect's structures."]}}